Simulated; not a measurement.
{"formula": "BiSb3Se6", "space_group": "P2_1/m", "property": "point defect", "of": {"defect": "interstitial Sb"}, "method": {"name": "r²SCAN+rVV10 supercell at one k-point, searched from several starting structures in PBEsol, corrected for its size, and set against HSE06's band edges", "program": "VASP 6.6.1, with our DFT code for the band edges and the permittivity, and pydefect 0.10.1 for the correction"}, "notes": ["Charges from +3 to +1 were calculated, in a supercell of 60 atoms whose images lie 11.9 Å apart. There, at one mean-value k-point, away from Γ, VASP relaxed 13 defect structures with PBEsol, and then, with r²SCAN+rVV10, the best at each charge that the defect held. A relaxation stops, often at its first step in the second functional, once it is predicted to gain under 4 meV more in the first or 8 meV in the second, and that gain is counted. One that runs out of steps may have up to 50 meV left. The size correction (after Kumagai and Oba) uses a static permittivity of 31 to 135 by axis.", "Only its likeliest places were calculated, so a lower one may have been missed. Only the nearest neighbours are listed, so longer bonds may be left out.", "The remaining notes are on the crystal's structure and ground state.", "The ground state's band edges weren't searched for again with spin–orbit coupling, so its gap with that may be too wide. The ground state's two gaps alone don't show whether spin–orbit coupling has inverted the bands.", "Without spin–orbit coupling, the gap in r²SCAN+rVV10 of a compound of Pb, Bi or Po can be far wider than the real one, as it is in PbTe and Bi₂Te₃.", "With spin–orbit coupling a gap in r²SCAN+rVV10 is usually too narrow, unless the bands are inverted, so it needn't be nearer the real one than the gap without."], "caution": "Some of these results are doubtful; see the notes after them.", "structure": {"cell": {"a": 11.912, "b": 4.034, "c": 12.282, "beta": 105.68}, "sites": [["Bi", "2e", 0.1757, 0.25, 0.4963], ["Sb", "2e", 0.3521, 0.25, 0.9323], ["Sb", "2e", 0.5865, 0.25, 0.6448], ["Sb", "2e", 0.9426, 0.25, 0.1678], ["Se", "2e", 0.1313, 0.25, 0.9836], ["Se", "2e", 0.2521, 0.25, 0.2946], ["Se", "2e", 0.5859, 0.25, 0.9066], ["Se", "2e", 0.6128, 0.25, 0.4397], ["Se", "2e", 0.7589, 0.25, 0.2428], ["Se", "2e", 0.975, 0.25, 0.6204]], "relaxed_in": "r²SCAN+rVV10", "starting_structure": "a calculated one from the Alexandria database"}, "values": {"host_band_gap_eV": 0.83, "stable_charges": [3, 1], "further_charges_may_be_stable": true, "transition_levels": [{"charges": "+3/+1", "above_valence_band_eV": 0.68, "below_conduction_band_eV": 0.15}], "formation_energy_with_fermi_level_at_valence_band_top_eV": {"+3": -0.3, "+1": 1.06}, "formation_energy_with_fermi_level_in_mid_gap_eV": 0.94, "growth_for_these_energies": {"favours_the_defect": "most", "chemical_potentials_from_elements_at_0_K_eV": {"Sb": 0.0}, "in_equilibrium_with": ["the phases into which the crystal would decompose, in its place", "elemental Sb"]}, "opposite_growth": {"chemical_potentials_from_elements_at_0_K_eV": {"Sb": -0.71}, "in_equilibrium_with": ["the phases into which the crystal would decompose, in its place", "solid Sb₂Se₃ from the Materials Project", "solid SbSe₂ (structure by analogy)"], "adds_to_formation_energy_eV": 0.71}}, "ground_state": {"method": "r²SCAN+rVV10", "program": "our DFT code", "energy_above_hull_meV_per_atom": 23, "magnetic_order": "none"}, "notes_on_the_results": {"notes": ["Aligned by the mean electrostatic potential, HSE06's valence-band top lies 0.16 eV below r²SCAN+rVV10's, and its conduction-band bottom 0.12 eV above r²SCAN+rVV10's, whose gap is 0.55 eV with the supercell's settings. These values leave out spin–orbit coupling, which narrows the ground state's gap by 0.24 eV. Unless it is said below, a deep level stays put while those edges move, so its depth changes by that edge's shift.", "The level (+3/+1) takes more than one electron at once (negative U), and there the charge +2 lies 0.14 eV higher by a hydrogen-like estimate.", "At a charge of +3, it has 5 Se at 2.61 to 2.95 Å. At a charge of +1, it has 3 Se at 2.60 to 3.00 Å and 1 Sb at 2.85 Å, and one Se atom has moved 1.3 Å away from it.", "These energies put the crystal 23 meV per atom above its competing phases of other formulas, which is within the functional's error, so it is taken as level with them, which narrows the chemical potentials' range or fixes them.", "No run was made at a negative charge, since the search stops where PBEsol shows no level of the defect's own for more electrons, so such a state isn't ruled out. The search stops at a charge of +3, though the defect has more electrons to lose. So a level may be missing, and the formation energy too high where the Fermi level is low.", "No charge more negative than +1 was calculated. The defect may rearrange again to take more carriers, so which of those are stable isn't known.", "These numbers aren't settled, and are only for information. With the Fermi level at the valence-band top, the formation energy came out at 1.89 eV at a charge of 0. Counted from the valence-band top, the runs put the level (+1/0) at 0.83 eV.", "With the Fermi level less than 0.10 eV above the valence-band top its energy is below zero, so it would form until it had pushed the Fermi level back."], "on_the_method": {"known_error": "This sort of defect wasn't checked systematically, but donors' levels deeper than 0.1 eV were 0.4 eV from measured ones on average, and anion vacancies' 0.6 eV; formation energies were 0.5 eV off for Schottky and Frenkel pairs, nearly all in halides, and a like calculation of neutral oxygen vacancies was 0.8 eV off."}}, "run_times": {"this_property": ["Our DFT code, r²SCAN single point, 2 runs (20 atoms): 9 s (18 k-points) and 41 s (72 k-points) on 4 vCPUs.", "Our DFT code, r²SCAN single point with band energies, 2 runs (20 atoms, 48 k-points): 61 s (bands at 26 k-points) and 90 s (bands at 101 k-points) on 4 vCPUs (Intel Xeon 6975P-C).", "Our DFT code, r²SCAN single point with band energies (20 atoms, 48 k-points, bands at 53 k-points): 3 s on one H100 GPU.", "Our DFT code, HSE06 single point with band energies (20 atoms, 36 k-points, bands at 7 k-points): 2.4 h on 32 vCPUs (Intel Xeon).", "Our DFT code, r²SCAN single point with band energies (20 atoms, 36 k-points, bands at 4 k-points): 65 s on 4 vCPUs (Intel Xeon).", "Our DFT code, r²SCAN DFPT Γ-point phonons, permittivity and Born charges with their ground state (20 atoms, 48 k-points, 144-point k-mesh for the density and further k-points of its own for the field's response): 6.9 min on 16 vCPUs (AMD EPYC).", "Our DFT code, r²SCAN DFPT Γ-point phonons with their ground state (20 atoms, 180 k-points): 5.4 min on 16 vCPUs (AMD EPYC).", "pydefect, finite-size charge corrections, 16 runs: 1 to 2 s each on 4 vCPUs (AMD EPYC), summing to 29 s.", "Its runs, timed or not, include those on the perfect crystal, and any on an element, but not those behind its hull of competing phases."]}}